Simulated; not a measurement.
{"material": "amorphous SiO₂/largely crystalline HfO₂ with an oxide layer of 75% Nb and 25% Li", "family": "dipole layers between amorphous silica and largely crystalline hafnia", "design": {"dopant": "Li", "codopant": "Nb", "share": 75}, "added_cations_1e14_per_cm2": {"Li": 1.81, "Nb": 5.44}, "method": "Learned potentials made this structure. NEP89 quenched the two films, and PET-MAD relaxed them, and then, with every mass set to 25 u, melted the middle of the stack at 5000 K, held it at 3200 K for 4.5 ps, cooled it to 1400 K in 9 ps and then to 100 K, and relaxed it. r²SCAN at 500 eV (PAW, Γ point, dipole correction) then relaxed it for up to 12 steps, towards 0.12 eV/Å. Atoms tagged 0 stayed where the potentials put them, and those tagged 2 moved as one body. The undoped stacks' and crystalline oxides' values were calculated beforehand in the DFT code, with the same PAW files. A threshold shift is the vacuum step of a blank, which is the same stack with a layer of HfO₂, less this stack's.", "check_against_measurements": "This method missed its check: for six elements, differences between mean shifts were 0.32 V off, where 0.25 was allowed and predicting no change gives 0.44. That supports a large change's direction, and not its size. The other quantities are unchecked. No measured shift was compared for Li. No measured shift was compared for Nb.", "limits": "There is no silicon channel, gate metal or fixed charge, and the layer was put at the interface by hand. The potentials have no explicit long-range electrostatics. PET-MAD's energies favour large dipoles more than r²SCAN's do, so it probably exaggerates differences between layers. The slab's free faces can set its gap. The melt's height is fixed by an assumed volume for each oxide, which the added thickness mostly repeats.", "note": "This is one small glass. Its step scatters from glass to glass by 0.6 to 1.2 V, depending on the layer, so only the mean of many is a prediction. A state's shares are as the DFT code divides it among the atoms, and another division would give other shares.", "zero_of_the_shifts": "The blank only adds HfO₂ to HfO₂, which should shift nothing, yet its vacuum step lies 0.26 ± 0.05 V from that of the stack with no layer, for an unknown cause. So the zero of these shifts is unsure by about that much, and those from the blank were mostly more negative than the measured ones.", "threshold_shift_of_all_cells_V": {"mean": -0.38, "standard_error": 0.066, "cells": 128, "mean_from_the_stack_with_no_layer": -0.116}, "r2SCAN": {"vacuum_step_hafnia_less_silica_eV": -0.752, "slab_gap_eV": 2.691, "highest_filled_state_shares": {"O": 0.96, "Si": 0.0, "Hf": 0.04, "Nb": 0.0, "Li": 0.0}, "lowest_empty_state_shares": {"O": 0.33, "Si": 0.0, "Hf": 0.04, "Nb": 0.63, "Li": 0.0}, "threshold_shift_V": -0.938, "largest_force_left_eV_per_angstrom": 0.12, "dopants": {"Li": {"effective_coordination_number": 2.39, "oxygen_bond_angstrom": 1.915, "share_of_its_oxygens_on_Si": 1.0, "share_of_its_oxygens_on_Hf": 0.75}, "Nb": {"effective_coordination_number": 4.44, "oxygen_bond_angstrom": 1.911, "share_of_its_oxygens_on_Si": 0.12, "share_of_its_oxygens_on_Hf": 0.8}}, "Si_O_Si_bridges": 42, "oxygens_on_one_Si": 12, "O_O_bonds": 0}, "structure_from_the_learned_potentials": {"cell_angstrom": [10.5, 10.5, 29.0], "elements": "O O O O O O O O O Si O O Si Si O Si Si Si O O O O O O O Si O O O O O Si O O O O O O O O O O Si Si Si O Si O O O Si O O O Si Si O O Si Si Si O Si O Si Si O O Si O Si Si O Hf O O O O O O O Hf Hf O O O Hf Hf O Hf O O O Hf Hf O Hf O O O Hf O O O O O O Hf O O O O Hf O O Hf O Hf Hf O O O O Hf O Hf O O O O O Hf O Hf Hf O Hf Hf O Hf O Hf O O O O O O Nb O O O O O O O Nb O O O Nb O Nb Nb Li Nb O Li", "tags": "100100010010101110101101110110001101111000110010000000101110111110110000222121121221112121122211111112121211212221111122122112111222221221222122111111111111111111111111", "positions_angstrom": [[1.974, 2.611, 10.064], [7.977, 2.748, 6.831], [0.426, 9.484, 7.413], [3.02, 9.518, 12.629], [2.584, 2.646, 5.703], [4.185, 0.449, 6.164], [9.515, 9.741, 5.226], [1.787, 5.682, 9.95], [2.039, 4.202, 7.73], [7.746, 1.691, 8.026], [0.47, 9.686, 11.927], [6.371, 1.012, 7.569], [2.795, 1.353, 9.382], [0.568, 9.525, 5.787], [5.757, 2.766, 16.207], [5.455, 5.589, 9.561], [1.79, 5.734, 11.566], [9.56, 9.828, 8.201], [6.184, 9.997, 10.179], [1.297, 8.131, 5.289], [8.741, 6.123, 10.021], [4.425, 1.521, 9.555], [8.597, 4.931, 5.589], [8.989, 7.909, 11.864], [7.23, 1.966, 9.553], [1.332, 2.84, 11.537], [0.085, 3.268, 6.201], [8.314, 5.266, 12.411], [2.14, 4.184, 12.191], [8.351, 9.051, 7.445], [9.152, 0.88, 8.031], [5.559, 10.349, 6.822], [5.317, 5.096, 11.07], [0.259, 6.036, 11.961], [2.138, 6.81, 7.465], [2.33, 0.069, 10.269], [9.703, 9.281, 9.692], [5.958, 1.588, 11.715], [5.451, 0.996, 14.359], [9.245, 4.48, 8.173], [2.243, 1.184, 7.856], [7.773, 6.522, 7.54], [9.202, 6.324, 11.551], [3.798, 8.133, 12.142], [9.147, 3.828, 6.665], [1.614, 5.299, 5.406], [6.146, 8.342, 14.346], [8.038, 7.598, 5.204], [1.598, 0.23, 5.454], [6.657, 4.666, 8.8], [1.607, 3.85, 6.211], [4.051, 5.562, 8.723], [10.165, 6.702, 6.569], [6.602, 9.758, 5.683], [5.937, 1.129, 10.164], [1.216, 6.734, 6.13], [1.794, 1.491, 12.396], [5.078, 7.824, 13.148], [5.418, 8.695, 9.541], [2.69, 1.112, 6.286], [5.702, 2.642, 14.629], [2.799, 6.84, 12.173], [9.495, 9.361, 11.296], [4.182, 8.423, 10.593], [1.893, 10.417, 11.829], [8.066, 5.465, 8.721], [6.03, 7.18, 9.491], [8.456, 0.018, 11.613], [8.619, 6.443, 6.168], [5.19, 9.317, 8.054], [2.451, 5.576, 8.478], [8.099, 9.102, 5.834], [5.432, 4.068, 21.979], [3.962, 7.569, 23.366], [2.667, 2.322, 23.741], [5.344, 9.008, 15.576], [5.109, 9.318, 23.792], [6.998, 5.915, 20.012], [9.732, 4.69, 19.752], [7.962, 4.07, 21.789], [10.065, 7.765, 16.099], [6.549, 5.818, 22.27], [1.298, 2.322, 22.266], [1.632, 5.894, 20.072], [6.775, 0.608, 18.082], [3.737, 2.304, 19.054], [1.299, 9.32, 22.264], [8.129, 7.844, 19.645], [10.36, 2.318, 23.793], [10.379, 1.142, 15.184], [6.898, 7.674, 17.971], [2.668, 9.323, 23.739], [2.666, 5.825, 23.74], [3.962, 0.569, 23.369], [7.844, 3.89, 19.675], [1.446, 2.237, 20.13], [2.532, 3.892, 19.641], [10.286, 3.201, 11.748], [9.122, 1.54, 13.625], [1.776, 6.988, 17.556], [2.539, 0.522, 19.623], [2.712, 7.57, 21.782], [4.251, 10.129, 19.717], [5.107, 5.818, 23.792], [0.259, 0.339, 17.143], [7.917, 5.822, 23.746], [6.485, 2.491, 20.08], [9.197, 3.609, 13.413], [0.182, 4.071, 21.98], [6.674, 9.142, 20.131], [0.183, 7.571, 21.979], [10.361, 9.32, 23.792], [9.213, 7.57, 23.372], [3.193, 3.57, 16.394], [3.921, 5.035, 18.753], [2.538, 3.373, 14.552], [2.189, 9.496, 18.057], [2.46, 7.776, 19.453], [3.961, 4.068, 23.37], [7.962, 0.57, 21.787], [0.486, 9.829, 14.85], [7.918, 2.322, 23.747], [7.964, 7.569, 21.788], [7.318, 0.766, 13.033], [4.658, 6.075, 16.503], [6.55, 2.321, 22.272], [8.892, 9.572, 18.78], [7.108, 2.969, 13.818], [2.662, 1.312, 15.046], [2.712, 0.571, 21.783], [5.434, 0.571, 21.98], [9.215, 0.569, 23.37], [0.184, 0.57, 21.976], [1.297, 5.822, 22.266], [5.626, 6.024, 18.315], [5.109, 2.319, 23.796], [6.55, 9.32, 22.269], [5.565, 9.387, 18.492], [5.436, 7.569, 21.979], [9.212, 4.07, 23.373], [7.918, 9.323, 23.745], [5.55, 2.295, 18.158], [2.71, 4.071, 21.785], [10.359, 5.821, 23.794], [1.416, 4.442, 17.967], [4.416, 0.443, 17.192], [6.515, 4.169, 18.153], [8.607, 1.132, 16.115], [8.727, 6.544, 15.799], [7.103, 7.104, 14.892], [4.478, 3.396, 13.847], [8.867, 5.661, 17.457], [2.228, 5.392, 14.986], [2.751, 9.061, 15.573], [9.327, 5.182, 14.801], [4.389, 7.653, 18.888], [2.928, 5.423, 16.695], [10.111, 7.409, 19.234], [0.462, 3.035, 14.554], [8.931, 2.304, 18.855], [8.783, 0.714, 17.957], [1.504, 9.353, 20.258], [1.111, 9.069, 16.509], [4.005, 0.035, 15.472], [6.417, 5.76, 12.395], [0.053, 5.733, 18.566], [7.116, 9.432, 13.702], [5.082, 3.427, 11.924]]}, "structure_after_r2SCAN": {"cell_angstrom": [10.5, 10.5, 29.0], "elements": "O O O O O O O O O Si O O Si Si O Si Si Si O O O O O O O Si O O O O O Si O O O O O O O O O O Si Si Si O Si O O O Si O O O Si Si O O Si Si Si O Si O Si Si O O Si O Si Si O Hf O O O O O O O Hf Hf O O O Hf Hf O Hf O O O Hf Hf O Hf O O O Hf O O O O O O Hf O O O O Hf O O Hf O Hf Hf O O O O Hf O Hf O O O O O Hf O Hf Hf O Hf Hf O Hf O Hf O O O O O O Nb O O O O O O O Nb O O O Nb O Nb Nb Li Nb O Li", "tags": "100100010010101110101101110110001101111000110010000000101110111110110000222121121221112121122211111112121211212221111122122112111222221221222122111111111111111111111111", "positions_angstrom": [[2.01, 2.702, 10.055], [7.977, 2.748, 6.831], [0.426, 9.484, 7.413], [2.933, 9.636, 12.581], [2.584, 2.646, 5.703], [4.185, 0.449, 6.164], [9.515, 9.741, 5.226], [1.738, 5.719, 9.921], [2.039, 4.202, 7.73], [7.746, 1.691, 8.026], [0.379, 9.755, 11.95], [6.371, 1.012, 7.569], [2.766, 1.398, 9.381], [0.568, 9.525, 5.787], [5.626, 3.162, 16.151], [5.449, 5.603, 9.562], [1.703, 5.839, 11.528], [9.56, 9.828, 8.201], [6.159, 10.016, 10.193], [1.297, 8.131, 5.289], [8.758, 6.224, 9.952], [4.398, 1.508, 9.526], [8.597, 4.931, 5.589], [8.867, 8.036, 11.849], [7.213, 1.974, 9.545], [1.281, 2.95, 11.489], [0.085, 3.268, 6.201], [8.197, 5.43, 12.311], [2.057, 4.309, 12.176], [8.351, 9.051, 7.445], [9.152, 0.88, 8.031], [5.559, 10.349, 6.822], [5.284, 5.114, 11.063], [0.174, 6.166, 11.925], [2.138, 6.81, 7.465], [2.214, 0.145, 10.253], [9.654, 9.353, 9.716], [5.88, 1.663, 11.681], [5.355, 1.3, 14.352], [9.245, 4.48, 8.173], [2.243, 1.184, 7.856], [7.773, 6.522, 7.54], [9.123, 6.475, 11.492], [3.69, 8.256, 12.06], [9.147, 3.828, 6.665], [1.614, 5.299, 5.406], [5.96, 8.56, 14.231], [8.038, 7.598, 5.204], [1.598, 0.23, 5.454], [6.657, 4.666, 8.8], [1.607, 3.85, 6.211], [4.051, 5.562, 8.723], [10.165, 6.702, 6.569], [6.602, 9.758, 5.683], [5.908, 1.148, 10.149], [1.216, 6.734, 6.13], [1.661, 1.588, 12.346], [4.997, 7.965, 13.01], [5.388, 8.72, 9.545], [2.69, 1.112, 6.286], [5.602, 2.947, 14.583], [2.705, 6.958, 12.112], [9.398, 9.491, 11.311], [4.081, 8.509, 10.51], [1.774, 10.522, 11.81], [8.066, 5.465, 8.721], [5.996, 7.204, 9.523], [8.392, 0.171, 11.65], [8.619, 6.443, 6.168], [5.19, 9.317, 8.054], [2.451, 5.576, 8.478], [8.099, 9.102, 5.834], [5.002, 4.63, 21.922], [3.532, 8.13, 23.309], [2.236, 2.883, 23.684], [5.046, 9.282, 15.338], [4.678, 9.88, 23.734], [6.603, 6.461, 19.961], [9.329, 5.241, 19.674], [7.531, 4.631, 21.732], [9.859, 8.098, 15.977], [6.118, 6.38, 22.212], [0.868, 2.883, 22.209], [1.205, 6.424, 20.007], [6.429, 1.137, 18.083], [3.314, 2.833, 18.925], [0.869, 9.882, 22.207], [7.75, 8.415, 19.613], [9.93, 2.88, 23.736], [10.174, 1.533, 15.246], [6.502, 8.258, 17.982], [2.237, 9.885, 23.682], [2.235, 6.386, 23.683], [3.532, 1.13, 23.312], [7.433, 4.443, 19.607], [1.048, 2.79, 20.071], [2.147, 4.423, 19.579], [10.238, 3.353, 11.636], [9.015, 1.823, 13.586], [1.448, 7.476, 17.506], [2.131, 1.064, 19.573], [2.282, 8.132, 21.724], [3.874, 10.755, 19.689], [4.677, 6.379, 23.734], [-0.015, 0.773, 17.159], [7.486, 6.383, 23.688], [6.072, 3.043, 20.004], [9.144, 3.848, 13.295], [-0.248, 4.632, 21.922], [6.299, 9.715, 20.117], [-0.247, 8.132, 21.921], [9.93, 9.882, 23.734], [8.783, 8.131, 23.314], [3.021, 4.037, 16.397], [3.537, 5.606, 18.736], [2.435, 3.746, 14.542], [1.919, 9.949, 18.028], [2.082, 8.29, 19.444], [3.531, 4.629, 23.312], [7.532, 1.132, 21.73], [0.253, 10.242, 14.851], [7.488, 2.883, 23.689], [7.533, 8.13, 21.73], [7.233, 0.98, 13.053], [4.29, 6.634, 16.469], [6.119, 2.882, 22.214], [8.549, 10.152, 18.846], [6.978, 3.243, 13.724], [2.562, 1.699, 14.962], [2.282, 1.132, 21.726], [5.004, 1.132, 21.922], [8.784, 1.13, 23.313], [-0.247, 1.132, 21.918], [0.867, 6.383, 22.208], [5.242, 6.588, 18.277], [4.678, 2.88, 23.739], [6.12, 9.881, 22.212], [5.171, 9.926, 18.519], [5.006, 8.13, 21.921], [8.782, 4.631, 23.316], [7.487, 9.884, 23.687], [5.173, 2.824, 18.087], [2.279, 4.632, 21.728], [9.929, 6.382, 23.737], [1.069, 4.946, 17.873], [4.184, 0.83, 17.08], [6.087, 4.717, 18.098], [8.311, 1.473, 16.041], [8.57, 6.84, 15.602], [6.865, 7.314, 14.826], [4.357, 3.687, 13.807], [8.549, 6.054, 17.287], [1.991, 5.763, 14.905], [2.495, 9.433, 15.583], [9.226, 5.459, 14.668], [4.018, 8.2, 18.918], [2.6, 5.897, 16.642], [9.696, 7.92, 19.062], [0.354, 3.354, 14.496], [8.518, 2.883, 18.72], [8.382, 1.234, 17.92], [1.096, 9.887, 20.193], [0.862, 9.458, 16.497], [3.824, 0.344, 15.371], [6.296, 5.796, 12.437], [-0.324, 6.236, 18.468], [6.998, 9.644, 13.685], [5.014, 3.484, 11.899]]}, "run_times": ["melt and quench of 2 cells with the learned potential PET-MAD, 64 runs (168 atoms): 2,368 to 6,025 s each on 4 vCPUs (AMD EPYC, Intel Xeon).", "r²SCAN relaxation, 128 runs (168 atoms): 86 to 1,017 s each on 16 vCPUs (AMD EPYC, Intel Xeon).", "HSE06 single point, 4 runs (168 atoms): 381 to 480 s each on 16 vCPUs (AMD EPYC)."]}